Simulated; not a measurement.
{"series": "Ions by the loss of tBu from Zn(tBu)X, in the gas", "what_changes": "the ligand X", "about": "These values are gathered from the members' own records, and the series may have further members that aren't given here. A pair of members is compared in the methods that have both. The methods disagree on it if two put it in opposite orders, each by more than any stated margin, and it's otherwise too close to tell if one is within that margin. Signs are counted likewise. A percentage is null where the mean size is within the margin. Agreement between methods doesn't show that they're right.", "quantities": [{"quantity": "the threshold at 0 K of dissociative attachment, with the electron on what is lost, in eV", "methods_and_checks": ["A threshold is the least energy that an electron has to bring for the parts at rest, with no barrier or resonance calculated, and a negative one means that the step gives out energy. Single points in PySCF, in a triple-zeta basis with diffuse functions (quadruple zeta for CCSD(T)), on ωB97X-D3(BJ) structures, with a shared spin–orbit shift and, unless the value is vertical, zero-point energy. A member may never have been made. Each ion has the lowest form that any start reached. Other isomers weren't searched for, and may lie lower. Thresholds of attachment aren't checked against measurements."], "members": [{"member": "e⁻ + ZnH(tBu) → ZnH + tBu⁻ (X = H)", "ωB97M-V": 2.66, "PBE0-D3(BJ)": 2.58, "r²SCAN-D4": 2.49, "B2GP-PLYP-D3(BJ)": 2.67, "CCSD(T)": 2.82}, {"member": "e⁻ + ZnMe(tBu) → ZnMe + tBu⁻ (X = Me)", "ωB97M-V": 2.69, "PBE0-D3(BJ)": 2.61, "r²SCAN-D4": 2.52, "B2GP-PLYP-D3(BJ)": 2.68, "CCSD(T)": 2.81}, {"member": "e⁻ + ZnEt(tBu) → ZnEt + tBu⁻ (X = Et)", "ωB97M-V": 2.62, "PBE0-D3(BJ)": 2.54, "r²SCAN-D4": 2.44, "B2GP-PLYP-D3(BJ)": 2.61}, {"member": "e⁻ + Zn(tBu)2 → Zn(tBu) + tBu⁻ (X = tBu, tert-butyl)", "ωB97M-V": 2.52, "PBE0-D3(BJ)": 2.42, "r²SCAN-D4": 2.31, "B2GP-PLYP-D3(BJ)": 2.5}], "agreement": {"margin": 0.05, "all methods": {"on_each_member's_sign": {"agree": 4, "disagree": 0}, "on_each_pair's_order": {"agree": 4, "disagree": 0, "too_close_to_tell": 2}}, "PBE0-D3(BJ) against ωB97M-V": {"on_each_member's_sign": {"agree": 4, "disagree": 0}, "on_each_pair's_order": {"agree": 4, "disagree": 0, "too_close_to_tell": 2}, "mean_difference": -0.085, "mean_absolute_difference_as_percent_of_the_mean_size": 3.2, "mean_absolute_difference_in_changes_between_members_as_percent_of_their_mean_size": 10.9}, "r²SCAN-D4 against ωB97M-V": {"on_each_member's_sign": {"agree": 4, "disagree": 0}, "on_each_pair's_order": {"agree": 4, "disagree": 0, "too_close_to_tell": 2}, "mean_difference": -0.182, "mean_absolute_difference_as_percent_of_the_mean_size": 7.0, "mean_absolute_difference_in_changes_between_members_as_percent_of_their_mean_size": 23.6}, "B2GP-PLYP-D3(BJ) against ωB97M-V": {"on_each_member's_sign": {"agree": 4, "disagree": 0}, "on_each_pair's_order": {"agree": 4, "disagree": 0, "too_close_to_tell": 2}, "mean_difference": -0.0075, "mean_absolute_difference_as_percent_of_the_mean_size": 0.5, "mean_absolute_difference_in_changes_between_members_as_percent_of_their_mean_size": 16.4}, "CCSD(T) against ωB97M-V": {"on_each_member's_sign": {"agree": 2, "disagree": 0}, "on_each_pair's_order": {"agree": 0, "disagree": 0, "too_close_to_tell": 1}, "mean_difference": 0.14, "mean_absolute_difference_as_percent_of_the_mean_size": 5.2, "mean_absolute_difference_in_changes_between_members_as_percent_of_their_mean_size": null}}}, {"quantity": "the threshold at 0 K of dissociative ionisation, in eV", "methods_and_checks": ["A threshold is the least energy that an electron has to bring for the parts at rest, with no barrier or resonance calculated, and a negative one means that the step gives out energy. Single points in PySCF, in a triple-zeta basis with diffuse functions (quadruple zeta for CCSD(T)), on ωB97X-D3(BJ) structures, with a shared spin–orbit shift and, unless the value is vertical, zero-point energy. A member may never have been made. Each ion has the lowest form that any start reached. Other isomers weren't searched for, and may lie lower. The check that follows covers only the members that are marked as within it. On 16 measured thresholds of dissociative ionisation (of halomethanes, three hydrides and three carbonyls), ωB97M-V is off by a mean of 0.25 eV (2.1%), which passes the limit of 3% that was set beforehand, as do its trends."], "members": [{"member": "e⁻ + ZnH(tBu) → ZnH⁺ + tBu + 2 e⁻ (X = H)", "ωB97M-V": 10.34, "PBE0-D3(BJ)": 10.27, "r²SCAN-D4": 10.36, "B2GP-PLYP-D3(BJ)": 10.4, "CCSD(T)": 10.61}, {"member": "e⁻ + ZnMe(tBu) → ZnMe⁺ + tBu + 2 e⁻ (X = Me)", "ωB97M-V": 9.8, "PBE0-D3(BJ)": 9.67, "r²SCAN-D4": 9.73, "B2GP-PLYP-D3(BJ)": 9.77, "CCSD(T)": 10.04}, {"member": "e⁻ + ZnEt(tBu) → ZnEt⁺ + tBu + 2 e⁻ (X = Et)", "ωB97M-V": 9.46, "PBE0-D3(BJ)": 9.28, "r²SCAN-D4": 9.3, "B2GP-PLYP-D3(BJ)": 9.4}, {"member": "e⁻ + Zn(tBu)2 → Zn(tBu)⁺ + tBu + 2 e⁻ (X = tBu, tert-butyl)", "ωB97M-V": 8.98, "PBE0-D3(BJ)": 8.75, "r²SCAN-D4": 8.72, "B2GP-PLYP-D3(BJ)": 8.89}], "agreement": {"margin": 0.05, "all methods": {"on_each_member's_sign": {"agree": 4, "disagree": 0}, "on_each_pair's_order": {"agree": 6, "disagree": 0}}, "PBE0-D3(BJ) against ωB97M-V": {"on_each_member's_sign": {"agree": 4, "disagree": 0}, "on_each_pair's_order": {"agree": 6, "disagree": 0}, "mean_difference": -0.153, "mean_absolute_difference_as_percent_of_the_mean_size": 1.6, "mean_absolute_difference_in_changes_between_members_as_percent_of_their_mean_size": 12.0}, "r²SCAN-D4 against ωB97M-V": {"on_each_member's_sign": {"agree": 4, "disagree": 0}, "on_each_pair's_order": {"agree": 6, "disagree": 0}, "mean_difference": -0.118, "mean_absolute_difference_as_percent_of_the_mean_size": 1.3, "mean_absolute_difference_in_changes_between_members_as_percent_of_their_mean_size": 21.0}, "B2GP-PLYP-D3(BJ) against ωB97M-V": {"on_each_member's_sign": {"agree": 4, "disagree": 0}, "on_each_pair's_order": {"agree": 6, "disagree": 0}, "mean_difference": -0.03, "mean_absolute_difference_as_percent_of_the_mean_size": 0.6, "mean_absolute_difference_in_changes_between_members_as_percent_of_their_mean_size": 10.9}, "CCSD(T) against ωB97M-V": {"on_each_member's_sign": {"agree": 2, "disagree": 0}, "on_each_pair's_order": {"agree": 1, "disagree": 0}, "mean_difference": 0.255, "mean_absolute_difference_as_percent_of_the_mean_size": 2.5, "mean_absolute_difference_in_changes_between_members_as_percent_of_their_mean_size": 5.6}}}, {"quantity": "the threshold at 0 K of dissociative attachment, with the electron on what remains, in eV", "methods_and_checks": ["A threshold is the least energy that an electron has to bring for the parts at rest, with no barrier or resonance calculated, and a negative one means that the step gives out energy. Single points in PySCF, in a triple-zeta basis with diffuse functions (quadruple zeta for CCSD(T)), on ωB97X-D3(BJ) structures, with a shared spin–orbit shift and, unless the value is vertical, zero-point energy. A member may never have been made. Each ion has the lowest form that any start reached. Other isomers weren't searched for, and may lie lower. Thresholds of attachment aren't checked against measurements."], "members": [{"member": "e⁻ + ZnH(tBu) → ZnH⁻ + tBu (X = H)", "ωB97M-V": 1.69, "PBE0-D3(BJ)": 1.57, "r²SCAN-D4": 1.52, "B2GP-PLYP-D3(BJ)": 1.81, "CCSD(T)": 1.95}, {"member": "e⁻ + ZnMe(tBu) → ZnMe⁻ + tBu (X = Me)", "ωB97M-V": 1.74, "PBE0-D3(BJ)": 1.61, "r²SCAN-D4": 1.56, "B2GP-PLYP-D3(BJ)": 1.77, "CCSD(T)": 1.94}, {"member": "e⁻ + ZnEt(tBu) → ZnEt⁻ + tBu (X = Et)", "ωB97M-V": 1.7, "PBE0-D3(BJ)": 1.59, "r²SCAN-D4": 1.53, "B2GP-PLYP-D3(BJ)": 1.74}, {"member": "e⁻ + Zn(tBu)2 → Zn(tBu)⁻ + tBu (X = tBu, tert-butyl)", "ωB97M-V": 1.5, "PBE0-D3(BJ)": 1.37, "r²SCAN-D4": 1.3, "B2GP-PLYP-D3(BJ)": 1.53}], "agreement": {"margin": 0.05, "all methods": {"on_each_member's_sign": {"agree": 4, "disagree": 0}, "on_each_pair's_order": {"agree": 3, "disagree": 0, "too_close_to_tell": 3}}, "PBE0-D3(BJ) against ωB97M-V": {"on_each_member's_sign": {"agree": 4, "disagree": 0}, "on_each_pair's_order": {"agree": 3, "disagree": 0, "too_close_to_tell": 3}, "mean_difference": -0.122, "mean_absolute_difference_as_percent_of_the_mean_size": 7.4, "mean_absolute_difference_in_changes_between_members_as_percent_of_their_mean_size": 9.6}, "r²SCAN-D4 against ωB97M-V": {"on_each_member's_sign": {"agree": 4, "disagree": 0}, "on_each_pair's_order": {"agree": 3, "disagree": 0, "too_close_to_tell": 3}, "mean_difference": -0.18, "mean_absolute_difference_as_percent_of_the_mean_size": 10.9, "mean_absolute_difference_in_changes_between_members_as_percent_of_their_mean_size": 13.7}, "B2GP-PLYP-D3(BJ) against ωB97M-V": {"on_each_member's_sign": {"agree": 4, "disagree": 0}, "on_each_pair's_order": {"agree": 3, "disagree": 0, "too_close_to_tell": 3}, "mean_difference": 0.055, "mean_absolute_difference_as_percent_of_the_mean_size": 3.3, "mean_absolute_difference_in_changes_between_members_as_percent_of_their_mean_size": 38.4}, "CCSD(T) against ωB97M-V": {"on_each_member's_sign": {"agree": 2, "disagree": 0}, "on_each_pair's_order": {"agree": 0, "disagree": 0, "too_close_to_tell": 1}, "mean_difference": 0.23, "mean_absolute_difference_as_percent_of_the_mean_size": 13.4, "mean_absolute_difference_in_changes_between_members_as_percent_of_their_mean_size": 120.0}}}]}